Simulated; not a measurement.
{"formula": "LaNiRuB2", "space_group": "I-4m2", "property": "surface energy and work function", "of": {"face": "(1 0 3)", "terminations": ["Ni, with LaB2 at 0.64 Å beneath it as cut", "Ru, with LaB2 at 0.64 Å beneath it as cut"]}, "method": {"name": "r²SCAN on a slab", "program": "dft", "known_error": "In our r²SCAN tests, work functions were 0.2 eV too low on average and up to 0.7 (37 faces of 16 crystals), and five elements' mean surface energies within 21% of measurement; compounds' are untested."}, "notes": ["The slab has no spin, so any moment that Ni would take up at the face is left out.", "The surface stress is rough: in our test on one face of a metal, it went from 0.8 to 1.9 N/m with the mesh and the thickness.", "The cut breaks 14.1 La–B (3.13 Å), 10.6 La–Ni (3.21 Å), 10.6 La–Ru (3.21 Å), 7.0 Ni–Ru (2.63 Å), 3.5 La–La (3.72 Å), 3.5 Ni–B (2.07 Å) and 3.5 Ru–B (2.07 Å) bonds per nm², for the two new faces together.", "The slab's two sides differ, so its energy and stress are their means, and any pair of numbers is in the order of the terminations.", "The slab is bare and stoichiometric. A learned potential (PET-OMat) chose its cut and starting positions, from which r²SCAN relaxed it, with its middle held. A reconstruction may have been missed, and no other thickness was tried."], "caution": "Some of these results are doubtful; see the notes after them.", "values": {"mean_surface_energy_J_per_m2": 1.71, "work_function_eV": [3.52, 3.75], "mean_tensile_surface_stress_averaged_over_directions_N_per_m": 0.6, "outer_atoms_move_out_from_slab_middle_A": [{"Ni": -0.43}, {"Ru": -0.17}]}, "structure": {"cell": {"a": 3.715, "c": 10.476}, "sites": [["La", "2a", 0, 0, 0], ["Ni", "2c", 0, 0.5, 0.25], ["Ru", "2d", 0, 0.5, 0.75], ["B", "4e", 0, 0, 0.3369]], "relaxed_in": "r²SCAN", "starting_structure": "a calculated one, made by putting other elements into a structure from the Materials Project or the Crystallography Open Database and relaxing it with the learned potential PET-OMat", "slab": {"atoms": 30, "thickness_A": 15.3, "surface_cell": {"a": 3.72, "b": 7.87, "gamma": 103.7}}}, "ground_state": {"method": "r²SCAN", "program": "dft", "energy_above_hull_meV_per_atom": 11, "magnetic_order": "none"}, "notes_on_the_results": {"notes": ["Those differ slightly, which adds to the error of any difference between the runs, and can by itself fail a check."]}, "run_times": {"this_property": ["The learned potential PET-OMat, first guess at the structure, which DFT may not use (5 atoms): 8 s on 4 vCPUs (AMD EPYC).", "The learned potential PET-OMat, screening and relaxations of candidate slabs, 3 runs (at most 112 atoms): from 36 s (1 face) to 3.1 min (12 faces) on 16 vCPUs, summing to 4.9 min.", "r²SCAN relaxation in a fixed cell, 5 runs (cell with vacuum): from 41 s (20 atoms, 100 k-points, 8 steps) to 5.0 min (40 atoms, 35 k-points, 10 steps) on 16 vCPUs (Intel Xeon), summing to 8.7 min.", "r²SCAN single point, 6 runs: from 26 s (15 atoms, 225 k-points, cell with vacuum) to 1.9 min (40 atoms, 80 k-points, cell with vacuum) on 16 vCPUs (Intel Xeon), summing to 6.6 min.", "r²SCAN single point, 3 runs (5 atoms): from 58 s (2,925 k-points) to 97 s (2,730 k-points) on 4 vCPUs (Intel Xeon), summing to 4.0 min.", "r²SCAN single point (30 atoms, 121 k-points, cell with vacuum): 2.5 min on 16 vCPUs (Intel Xeon).", "Together these used 6.3 vCPU-hours.", "These runs were for 5 cuts of its faces together."]}}